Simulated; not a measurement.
{"formula": "Mg2CdO3", "space_group": "P-3m1", "property": "point defect", "of": {"defect": "Mg on Cd's site"}, "method": {"name": "DD-RSH-CAM supercell at one k-point, with the atoms held where r²SCAN left them after a search in PBEsol, and corrected for its size", "program": "VASP 6.6.1, with our DFT code for the band gap and the permittivities, and pydefect 0.10.1 for the correction"}, "notes": ["Charges from +2 to −2 were calculated, in a supercell of 72 atoms whose images lie 9.9 Å apart. There, at one mean-value k-point, away from Γ, VASP relaxed 15 defect structures with PBEsol, and then, with r²SCAN, the best at each charge that the defect held. A relaxation stops, often at its first step in the second functional, once it is predicted to gain under 4 meV more in the first or 8 meV in the second, and that gain is counted. One that runs out of steps may have up to 50 meV left. The size correction (after Kumagai and Oba) uses a static permittivity of 12.3 to 13.3 by axis.", "An electron that might trap itself beside it wasn't sought. This Mg has no valence electron left to give once the defect's charge is 0, so at +2 the further holes are on the host's atoms. Only the nearest neighbours are listed, so longer bonds may be left out.", "In our tests on nine oxides of Zn, Cd or main-group metals, DD-RSH-CAM's gap was always wider than the measured one, by 0.7 eV on average. So this gap may be too wide, and levels may lie nearer one edge or both than is given.", "The remaining notes are on the crystal's structure and ground state.", "The gap in r²SCAN is typically 20 to 30% too narrow, by our tests."], "caution": "Some of these results are doubtful; see the notes after them.", "structure": {"cell": {"a": 3.08, "c": 7.702}, "sites": [["Mg", "2d", "1/3", "2/3", 0.344], ["Cd", "1a", 0, 0, 0], ["O", "1b", 0, 0, 0.5], ["O", "2d", "1/3", "2/3", 0.8055]], "relaxed_in": "r²SCAN", "starting_structure": "a calculated one from the Open Quantum Materials Database"}, "values": {"host_band_gap_eV": 5.0, "stable_charges": null, "transition_levels": [{"charges": "+2/0", "above_valence_band_eV": null, "below_conduction_band_eV": null}]}, "ground_state": {"method": "r²SCAN", "program": "our DFT code", "energy_above_hull_meV_per_atom": 53, "magnetic_order": "none"}, "notes_on_the_results": {"notes": ["VASP then ran DD-RSH-CAM on three of the defect's structures and on the perfect cell, with the atoms held. Those are the states that were stable in r²SCAN or might become so, and the hybrid hasn't tested any other charge. The valence-band top is the perfect cell's highest level, moved by r²SCAN's step from its k-point to the true top, and the gap of 5.0 eV is DD-RSH-CAM's by our DFT code. DD-RSH-CAM's share of exact exchange falls from 100% at short range to 26% at long range, which is the inverse of the crystal's electronic permittivity, and is half way between at 0.3 Å.", "The study in r²SCAN has these doubts. A hole traps itself beside it by 0.34 eV, and in the perfect crystal by 0.39 eV, so the defect hardly binds it, and the energy and levels at a charge of +1 aren't counted. The hybrid ran only on its structures, so a level beside a charge of +1 isn't settled here either.", "As the Fermi level rises through the gap, the defect's charge seems to go from +2 to 0. (+2/0) isn't settled, and came out 1.04 eV above the valence-band top and 3.95 eV below the conduction-band bottom. It takes more than one electron at once (negative U), and there the charge +1 lies 0.37 eV higher. No negative state was found to be stable in the gap.", "Counting from the valence-band top, the study from r²SCAN's energies, in HSE06's gap of 3.6 eV, has (+1/0) at 0.34 eV. That puts (+1/0) 3.30 eV below HSE06's conduction-band bottom. That study's energy at a charge of +1 isn't plain r²SCAN's, whose self-interaction tends to spread a carrier. The trapped hole's energy is taken from its orbital, as calculated in the same structure without that carrier. Not all of that study's levels are settled.", "At a charge of 0, it has 6 O at 2.20 Å, where Cd had 6 O at 2.32 Å. At a charge of +2, it has 5 O at 1.99 to 2.08 Å, where Cd had 6 O at 2.32 Å (of which 1 O is now 2.54 Å away), and lies 0.4 Å off the site, and 2 O atoms have moved 0.8 Å towards the defect's site, and two O have formed a bond of 1.58 Å.", "At a charge of +2, DD-RSH-CAM leaves a force of 1.5 eV/Å, net of any in the perfect cell, on an atom, so that state might gain up to some tenths of an eV by relaxing. With self-interaction taken out, the study in r²SCAN traps a hole 0.34 eV from the valence-band top, at a charge of +1. Methods can differ by half an eV or more on such a carrier, even on one structure."], "on_the_method": {"known_error": "This sort of defect wasn't checked systematically, but donors' levels deeper than 0.1 eV were 0.4 eV from measured ones on average, and anion vacancies' 0.2 eV."}}, "run_times": {"this_property": ["Our DFT code, r²SCAN DFPT permittivity and Born charges with their ground state (6 atoms, 243 k-points, further k-points of its own for the field's response): 16 s on 4 vCPUs (AMD EPYC).", "Our DFT code, RPA@r²SCAN dielectric matrix at one q-point with its ground state (6 atoms, 9 k-points, 568 empty bands, 150 eV screening cutoff): 6 s on 4 vCPUs (Intel Xeon).", "Our DFT code, DD-RSH-CAM single point (6 atoms, 144 k-points): 16 s on 16 vCPUs (Intel Xeon).", "Our DFT code, DD-RSH-CAM's screened stand-in single point with band energies (6 atoms, 144 k-points, bands at 3 k-points): 24 s on 16 vCPUs (Intel Xeon).", "Our DFT code, r²SCAN single point (6 atoms, 144 k-points): 4 s on 4 vCPUs (Intel Xeon 6975P-C).", "Our DFT code, HSE06 single point with band energies (6 atoms, 144 k-points, bands at 3 k-points): 22 s on 16 vCPUs (Intel Xeon).", "Our DFT code, r²SCAN single point with band energies (6 atoms, 400 k-points, bands at 4 k-points): 8 s on 4 vCPUs (Intel Xeon).", "Our DFT code, r²SCAN DFPT Γ-point phonons, permittivity and Born charges with their ground state (6 atoms, 243 k-points, further k-points of its own for the field's response): 14 s on 16 vCPUs (AMD EPYC).", "pydefect, finite-size charge corrections, 19 runs: 2 to 3 s each on 4 vCPUs (AMD EPYC), summing to 44 s.", "Its runs, timed or not, include those on the perfect crystal, and the semilocal search for the defect's structures."]}}